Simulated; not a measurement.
{"formula": "CsHS2O7", "space_group": "P-1", "property": "refractive index and optical absorption", "method": {"name": "r²SCAN by independent particles, moved to HSE06's gap, without excitons, local fields, phonons or spin–orbit coupling", "program": "dft", "known_error": "In our tests on 54 crystals with direct gaps over 1.2 eV, it missed the refractive index measured below the gap by 3% on average, while Abbe numbers were about a quarter too high, and absorption near the edge was often only half the measured."}, "notes": ["The onsets share the error of HSE06's gap. In our tests on 19 crystals other than halides to which it gave over 6 eV, HSE06 missed the measured gap, mostly an edge of absorption, by 0.65 eV on average, and was usually too narrow.", "The remaining notes are on the crystal's structure and ground state.", "The gap in r²SCAN is typically 20 to 30% too narrow, by our tests."], "values": {"refractive_index_at_long_wavelengths": 1.54, "electronic_permittivity": 2.36, "refractive_index_at_589_nm": 1.55, "refractive_index_at_589_nm_by_polarisation": {"at 35° from a": 1.53, "at 14° from b": 1.54, "at 22° from c": 1.57}, "birefringence_at_long_wavelengths": 0.035, "birefringence_at_589_nm": 0.035, "abbe_number": 78, "onset_of_direct_absorption_at_1_per_μm_eV": 8.54, "onset_above_band_gap_eV": 1.04, "onset_of_direct_absorption_at_10_per_μm_eV": 9.11, "direct_absorption_at_589_nm_per_μm": 0, "efficiency_of_an_ideal_solar_cell_0.5_μm_thick_by_direct_absorption_percent": 0.0}, "structure": {"cell": {"a": 5.422, "b": 7.992, "c": 8.808, "alpha": 93.66, "beta": 103.41, "gamma": 106.1}, "sites": [["Cs", "2i", 0.202, 0.3117, 0.1364], ["H", "2i", 0.1856, 0.8902, 0.3453], ["S", "2i", 0.1506, 0.3056, 0.6175], ["S", "2i", 0.482, 0.1383, 0.8208], ["O", "2i", 0.1001, 0.8534, 0.4339], ["O", "2i", 0.157, 0.4047, 0.7606], ["O", "2i", 0.1847, 0.3893, 0.4831], ["O", "2i", 0.2399, 0.0318, 0.849], ["O", "2i", 0.3524, 0.9589, 0.2282], ["O", "2i", 0.3731, 0.7085, 0.0641], ["O", "2i", 0.3903, 0.2202, 0.6521]], "relaxed_in": "r²SCAN", "starting_structure": "a calculated one from the Materials Project"}, "ground_state": {"method": "r²SCAN", "program": "dft", "energy_above_hull_meV_per_atom": 0, "magnetic_order": "none"}, "notes_on_the_results": {"notes": ["Every transition is moved up by 1.18 eV, which makes the least direct gap 7.50 eV, as in HSE06. That is also its band gap.", "The transition across r²SCAN's least direct gap, at Γ, is forbidden or nearly so: its Kane energy 2|p|²/m is under 0.01 eV. The first transition at that point whose mean Kane energy is 1 eV or more lies 1.85 eV higher.", "Direct absorption that is under 1 per μm, but can still matter in a thick piece, begins at the least direct gap of 7.50 eV.", "Some polarisation reaches 1 per μm at 8.38 eV, and at 8.98 eV all of them do, a spread of 0.61 eV. The first polarisation lies at 49° from a and the last at 21° from a, 70° apart.", "Up to 14 eV, the mean ε₂, smoothed, has peaks of 3.3 at 10.7 eV and 2.5 at 11.9 eV."]}, "run_times": {"this_property": ["HSE06 single point with band energies (22 atoms, 18 k-points, bands at 7 k-points): 28 s on 16 vCPUs (AMD EPYC).", "r²SCAN single point with independent-particle optics, 2 runs (22 atoms, 60 k-points): 12 s (1 k-point for the optics, 49 empty bands) and 3.4 min (78 empty bands) on 16 vCPUs (AMD EPYC).", "Together these used 65 vCPU-minutes."]}}